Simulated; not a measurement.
{"formula": "Cd2GeSiAs4", "space_group": "I-4", "property": "surface energy and band edges", "of": {"face": "(1 0 3)", "terminations": ["Ge, with As at 0.52 Å beneath it as cut", "As, with Si at 0.38 Å beneath it as cut"]}, "method": {"name": "r²SCAN+rVV10 on a slab", "program": "dft"}, "notes": ["The cut breaks 4.8 Cd–As (2.63 to 2.64 Å), 3.2 Ge–As (2.44 Å) and 1.6 Si–As (2.36 Å) bonds per nm², for the two new faces together.", "The slab's two sides differ, so its energy and stress are their means, and any pair of numbers is in the order of the terminations.", "The slab is bare and stoichiometric. A learned potential (PET-OMat) chose its cut."], "caution": "Some of these results are doubtful; see the notes after them.", "values": {"mean_surface_energy_J_per_m2": null, "ionisation_energy_eV": null, "electron_affinity_eV": null}, "structure": {"cell": {"a": 5.927, "c": 11.061}, "sites": [["Cd", "2a", 0, 0, 0], ["Cd", "2c", 0, 0.5, 0.25], ["Ge", "2b", 0, 0, 0.5], ["Si", "2d", 0, 0.5, 0.75], ["As", "8g", 0.2158, 0.2557, 0.6278]], "relaxed_in": "r²SCAN+rVV10", "starting_structure": "a calculated one from the Open Quantum Materials Database", "slab": {"atoms": 48, "thickness_A": 18.8, "surface_cell": {"a": 5.93, "b": 10.88, "gamma": 105.8}}}, "ground_state": {"method": "r²SCAN+rVV10", "program": "dft", "energy_above_hull_meV_per_atom": 0, "magnetic_order": "none"}, "notes_on_the_results": {"notes": ["As cut, the slab has an electric field inside, from a polar cut or from charge that passes between its sides, and it wasn't relaxed. Another termination of this face needn't have one. Such a field tilts a slab's levels, and makes its energy depend on its thickness. So its figures are unreliable, and none is given as a value.", "The remaining notes are on the crystal's structure and ground state.", "At its size, the gap in r²SCAN+rVV10 is typically 20 to 40% too narrow, by our tests, and can be under half the real one."], "on_the_method": {"known_error": "None applies, since it gives no value."}}, "run_times": {"this_property": ["The learned potential PET-OMat, first guess at the structure, which DFT may not use (8 atoms): 14 s on 4 vCPUs (AMD EPYC).", "The learned potential PET-OMat, screening and relaxations of candidate slabs, 4 runs (at most 128 atoms): from 63 s (1 face) to 5.9 min (14 faces) on 16 vCPUs (AMD EPYC), summing to 9.6 min.", "r²SCAN+rVV10 single point, 31 runs: from 19 s (16 atoms, 105 k-points) to 5.2 min (96 atoms, 25 k-points, cell with vacuum) on 16 vCPUs, summing to 44 min.", "r²SCAN+rVV10 single point, 3 runs (8 atoms): from 23 s (225 k-points) to 34 s (175 k-points) on 4 vCPUs (AMD EPYC), summing to 88 s.", "r²SCAN+rVV10 relaxation in a fixed cell, 6 runs (cell with vacuum): from 52 s (24 atoms, 16 k-points, 7 steps) to 2.5 min (64 atoms, 8 k-points, 7 steps) on 16 vCPUs (AMD EPYC), summing to 10 min.", "r²SCAN+rVV10 single point with band energies, 3 runs (cell with vacuum): from 1.7 min (40 atoms, 25 k-points, bands at 20 k-points) to 6.7 min (64 atoms, 15 k-points, bands at 22 k-points) on 16 vCPUs (AMD EPYC), summing to 13 min.", "r²SCAN+rVV10 single point with band energies, 2 runs (8 atoms, bands at 1 k-point): 11 s (75 k-points) and 12 s (5×5×5 k-mesh) on 4 vCPUs (AMD EPYC).", "HSE06 single point with band energies (8 atoms, 75 k-points, bands at 2 k-points): 38 s on 16 vCPUs (AMD EPYC).", "HSE06 single point (24 atoms, 9 k-points, cell with vacuum): 7.2 min on 16 vCPUs (AMD EPYC).", "HSE06 single point, 2 runs (48 atoms, 6 k-points, cell with vacuum): 26 to 28 min each on 32 vCPUs (AMD EPYC).", "Together these used 51 vCPU-hours.", "These runs were for 8 cuts of its faces together."]}}